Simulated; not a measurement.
{"formula": "IrSiTe", "space_group": "P2_1/c", "property": "Bader charges", "method": {"name": "r²SCAN, with Bader's analysis of the density", "program": "our DFT code", "known_error": "In our tests on over 100 crystals, our DFT code's and VASP's mean charges of an element differed by 0.01 e in the median, and by about 0.3 e at most, in perchlorates, where our DFT code's match a calculation with all the electrons."}, "notes": ["A Bader charge is not an oxidation state: in a salt it's usually smaller, and in an alloy it also counts how the atoms share the space.", "Our own script averages the atoms' charges, and gives any maximum of the density on a bond between two like atoms of a non-metal or metalloid to those atoms.", "The values leave out spin–orbit coupling."], "caution": "The crystal's structure or ground state is in some doubt; see the notes after the results.", "structure": {"cell": {"a": 6.358, "b": 6.289, "c": 6.363, "beta": 113.54}, "sites": [["Ir", "4e", 0.2108, 0.016, 0.2058], ["Si", "4e", 0.143, 0.1477, 0.8328], ["Te", "4e", 0.3405, 0.6191, 0.1417]], "relaxed_in": "r²SCAN", "starting_structure": "a calculated one from the Alexandria database"}, "values": {"mean_charges_e": {"Ir": -1.16, "Si": 1.17, "Te": -0.01}, "mean_basin_volumes_Å3": {"Ir": 21.6, "Si": 12.2, "Te": 24.6}}, "ground_state": {"method": "r²SCAN", "program": "our DFT code", "energy_above_hull_meV_per_atom": 0, "magnetic_order": "none"}, "notes_on_the_results": {"notes": ["The remaining notes are on the crystal's structure and ground state.", "Without spin–orbit coupling, a narrow gap in r²SCAN of a compound of Sb, Te, Hg or Tl can be too wide as well as too narrow."]}, "run_times": {"this_property": ["Our DFT code, r²SCAN single point with Bader charges (12 atoms, 180 k-points): 42 s on 4 vCPUs (AMD EPYC)."]}}